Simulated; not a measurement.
{"pair": "Ga–Y", "atomic_numbers": [31, 39], "series": ["Short-range repulsion between Ga and another atom", "Short-range repulsion between Y and another atom"], "about": "The energy of two neutral atoms as they're pushed together, over that of the separate atoms in the same method. It sets how an ion scatters and slows in plasma etching, sputtering and implantation. Each value is that of the lowest electronic state found with the nuclei at rest. A real collision can be too fast to stay in that state, and can eject electrons, and in a solid the neighbours change the last few eV.", "method": "All-electron calculations in PySCF, spin-unrestricted, with scalar relativity (spin-free X2C), Gaussian nuclei, density fitting and no spin–orbit coupling. The basis is Dyall's uncontracted all-electron triple-zeta one, to which we added even-tempered diffuse functions, and d and f functions in its gaps. It has no counterpoise correction. Of the functionals, r²SCAN is the main one, and only ωB97M-V has a term for dispersion.", "search": "At each distance r²SCAN searched the spins and the numbers of filled σ, π, δ and φ orbitals, in the like double-zeta basis, with real orbitals and the symmetry C2v. It moved one electron at a time, tried the neighbouring distances' configurations and orbitals, and tried opposite spins on the two atoms. The other methods ranked up to twelve of its configurations within 2 eV of its lowest, in that basis. Its own lowest few and each of theirs were then run in the triple-zeta basis, where each method gives its lowest. They all start from r²SCAN's orbitals, so they can miss a state that it puts higher or lacks, as where Hartree–Fock would part the two spins further, or slide into another of the same symmetry. No solution's stability was tested, so one may be a saddle point, and too high. For each free atom, up to eight within 2 eV were run in every method. A d-block atom was also run from every high-spin filling of its s and d orbitals, and of their hybrids. Under about 100 eV, Hartree–Fock then made a like search of its own for the pair, and gives the lower of its two results. MP2 and CCSD(T) weren't run on that search's states.", "correlated_methods": "CCSD(T) is unrestricted MP2 in the triple-zeta basis, plus the difference between CCSD(T) and MP2 in the double-zeta one, without its highest empty orbitals. For the pair it's the lowest over the configurations that are lowest in r²SCAN, ωB97M-V or MP2. A run with an amplitude over 0.6 has broken down, and isn't counted, for the pair or for an atom. CCSD(T) also needs the same Hartree–Fock determinant in both bases. So under 100 eV it isn't given where a jump in the difference between their MP2 correlation energies suggests otherwise, as at about 0.2% of points. MP2 and CCSD(T) correlate the outer 24 of the 70 electrons, and are given only at distances where a gap still lies between those and the rest. In MP2 tests of four heavy pairs that freeze shallow shells, that raised the repulsion by up to 4% at 20 to 110 eV, and by up to 16% at a few eV.", "formulas": "ZBL, Kr–C and Molière aren't calculations of this pair. They're the general screened Coulomb formulas that simulators of sputtering and implantation use, with the last two on Firsov's screening length, as in SDTrimSP's manual (Mutzke et al., report IPP 2019-02).", "numerical_checks": "A sample of 89 pairs was searched again, about twice as widely. Atoms with open d shells are the hardest to search, and there is one such atom in 39 of those pairs, and two in 14. Of the sample's 1845 distances, the second search was over 0.05 eV lower at 5 (at worst by 0.08 eV, for Mg–La at 2.2 Å, or 4% of its energy of 2.11 eV), and the first at 4 (at worst by 0.12 eV, for Br–Zr at 2 Å, or 7.1% of its energy of -1.67 eV). At 24 test geometries of 12 pairs, a much finer grid, exact integrals on the same density, and dropping fewer nearly dependent functions each moved r²SCAN's repulsion by at most 0.004 eV, and at most 0.7%.", "lab_check": "This sort of pair hasn't been checked against measurements, which we have only for pairs of noble gases. Pairs of noble gases missed our check against 26 curves of 14 pairs, which were fitted to the scattering of fast beams between 1954 and 1974, and mostly come from one review (Leonas, Sov. Phys. Usp. 15, 266 (1973)). At the middles of those curves, from 0.4 to 78 eV, r²SCAN's closest approach is off by a mean 5.4% (the mark was 5%, the signed mean is +3.7% and the worst 13%), CCSD(T)'s by 5.4% and the ZBL formula's by 9.7%. In its changes between pairs, of a mean 0.61 Å, r²SCAN is off by 21% (the mark was a third), with the right sign in 219 of the 222 over 0.1 Å.", "doubts": ["Some of these results are doubtful; see the notes after them."], "free_atoms_in_r²SCAN": {"Ga": {"spin": 1, "highest_filled_level_eV": -3.18}, "Y": {"spin": 1, "highest_filled_level_eV": -3.2}}, "energies_eV": [{"distance_Å": 0.3, "r²SCAN": 7799.4, "LDA": 7781.3, "PBE0": 7794.9, "ωB97M-V": 7800.1, "Hartree–Fock": 7805.2, "ZBL": 7900.4, "Kr–C": 7751.6, "Molière": 8091.9}, {"distance_Å": 0.35, "r²SCAN": 5244.1, "LDA": 5229.9, "PBE0": 5241.6, "ωB97M-V": 5245.8, "Hartree–Fock": 5251.6, "ZBL": 5327.4, "Kr–C": 5242.8, "Molière": 5705.7}, {"distance_Å": 0.4, "r²SCAN": 3655.4, "LDA": 3642.6, "PBE0": 3653.8, "ωB97M-V": 3657.4, "Hartree–Fock": 3665.2, "MP2": 3661.3, "CCSD(T)": 3662.2, "ZBL": 3716.0, "Kr–C": 3658.6, "Molière": 4152.5}, {"distance_Å": 0.45, "r²SCAN": 2602.5, "LDA": 2591.8, "PBE0": 2600.5, "ωB97M-V": 2603.9, "Hartree–Fock": 2608.1, "MP2": 2606.9, "CCSD(T)": 2607.2, "ZBL": 2663.4, "Kr–C": 2618.2, "Molière": 3091.6}, {"distance_Å": 0.5, "r²SCAN": 1910.9, "LDA": 1902.2, "PBE0": 1909.4, "ωB97M-V": 1912.3, "Hartree–Fock": 1915.7, "MP2": 1914.6, "CCSD(T)": 1914.8, "ZBL": 1951.7, "Kr–C": 1913.1, "Molière": 2340.6}, {"distance_Å": 0.6, "r²SCAN": 1063.8, "LDA": 1057.9, "PBE0": 1063.3, "ωB97M-V": 1065.5, "Hartree–Fock": 1068.1, "MP2": 1065.7, "CCSD(T)": 1066.3, "ZBL": 1104.0, "Kr–C": 1074.2, "Molière": 1389.8}, {"distance_Å": 0.7, "r²SCAN": 586.5, "LDA": 582.7, "PBE0": 586.5, "ωB97M-V": 588.2, "Hartree–Fock": 589.2, "MP2": 586.9, "CCSD(T)": 587.5, "ZBL": 658.1, "Kr–C": 635.5, "Molière": 852.5}, {"distance_Å": 0.8, "r²SCAN": 345.1, "LDA": 342.2, "PBE0": 345.3, "ωB97M-V": 346.7, "Hartree–Fock": 347.7, "MP2": 345.2, "CCSD(T)": 345.9, "ZBL": 407.8, "Kr–C": 390.9, "Molière": 534.6}, {"distance_Å": 0.9, "r²SCAN": 215.2, "LDA": 212.6, "PBE0": 215.5, "ωB97M-V": 216.5, "Hartree–Fock": 218.1, "MP2": 215.0, "CCSD(T)": 216.0, "ZBL": 260.4, "Kr–C": 247.6, "Molière": 340.8}, {"distance_Å": 1.0, "r²SCAN": 139.1, "LDA": 136.8, "PBE0": 139.5, "ωB97M-V": 140.2, "Hartree–Fock": 142.9, "MP2": 138.9, "CCSD(T)": 140.0, "ZBL": 170.5, "Kr–C": 160.3, "Molière": 220.0}, {"distance_Å": 1.1, "r²SCAN": 91.43, "LDA": 89.35, "PBE0": 91.91, "ωB97M-V": 92.47, "Hartree–Fock": 95.86, "MP2": 91.3, "CCSD(T)": 92.46, "ZBL": 114.0, "Kr–C": 105.6, "Molière": 143.5}, {"distance_Å": 1.2, "r²SCAN": 60.48, "LDA": 58.64, "PBE0": 60.97, "ωB97M-V": 61.45, "Hartree–Fock": 64.86, "MP2": 60.45, "CCSD(T)": 61.58, "ZBL": 77.72, "Kr–C": 70.42, "Molière": 94.35}, {"distance_Å": 1.3, "r²SCAN": 40.12, "LDA": 38.52, "PBE0": 40.6, "ωB97M-V": 41.02, "Hartree–Fock": 44.28, "MP2": 40.2, "CCSD(T)": 41.23, "ZBL": 53.88, "Kr–C": 47.46, "Molière": 62.48}, {"distance_Å": 1.4, "r²SCAN": 26.68, "LDA": 25.28, "PBE0": 27.14, "ωB97M-V": 27.51, "Hartree–Fock": 30.56, "MP2": 26.86, "CCSD(T)": 27.75, "ZBL": 37.94, "Kr–C": 32.25, "Molière": 41.62}, {"distance_Å": 1.5, "r²SCAN": 17.77, "LDA": 16.54, "PBE0": 18.2, "ωB97M-V": 18.54, "Hartree–Fock": 21.36, "MP2": 18.02, "CCSD(T)": 18.79, "ZBL": 27.1, "Kr–C": 22.06, "Molière": 27.87}, {"distance_Å": 1.6, "r²SCAN": 11.82, "LDA": 10.72, "PBE0": 12.21, "ωB97M-V": 12.54, "Hartree–Fock": 15.09, "MP2": 12.09, "CCSD(T)": 12.76, "ZBL": 19.62, "Kr–C": 15.17, "Molière": 18.74}, {"distance_Å": 1.8, "r²SCAN": 5.057, "LDA": 4.157, "PBE0": 5.377, "ωB97M-V": 5.702, "Hartree–Fock": 7.496, "MP2": 5.305, "CCSD(T)": 5.843, "ZBL": 10.64, "Kr–C": 7.268, "Molière": 8.574}, {"distance_Å": 2.0, "r²SCAN": 1.598, "LDA": 0.879, "PBE0": 1.887, "ωB97M-V": 2.313, "Hartree–Fock": 3.485, "MP2": 2.098, "CCSD(T)": 2.305, "ZBL": 6.004, "Kr–C": 3.531, "Molière": 3.972}, {"distance_Å": 2.2, "r²SCAN": -0.167, "LDA": -0.707, "PBE0": 0.057, "ωB97M-V": 0.623, "Hartree–Fock": 1.227, "MP2": 0.316, "CCSD(T)": 0.548, "ZBL": 3.496, "Kr–C": 1.734, "Molière": 1.858}, {"distance_Å": 2.4, "r²SCAN": -1.185, "LDA": -1.684, "PBE0": -0.97, "ωB97M-V": -0.54, "Hartree–Fock": 0.102, "MP2": -0.611, "CCSD(T)": -0.72, "ZBL": 2.086, "Kr–C": 0.858, "Molière": 0.877}], "closest_approach": {"about": "The turning point of a head-on collision with that energy in the centre-of-mass frame, by interpolating each method's energies.", "values": [{"energy_eV": 1, "distance_Å": {"r²SCAN": 2.055, "LDA": 1.989, "PBE0": 2.082, "ωB97M-V": 2.149, "Hartree–Fock": 2.226, "MP2": 2.108, "CCSD(T)": 2.142, "ZBL": 2.698, "Kr–C": 2.356, "Molière": 2.365}, "formulas'_errors_in_%_of_r²SCAN's_distance": {"ZBL": 31.3, "Kr–C": 14.7, "Molière": 15.1}, "of_the_methods_but_Hartree–Fock": {"spread_in_%_of_r²SCAN's_distance": 7.8, "against_ZBL": "all stop the atoms closer together"}}, {"energy_eV": 3, "distance_Å": {"r²SCAN": 1.902, "LDA": 1.856, "PBE0": 1.921, "ωB97M-V": 1.947, "Hartree–Fock": 2.034, "MP2": 1.93, "CCSD(T)": 1.948, "ZBL": 2.258, "Kr–C": 2.046, "Molière": 2.074}, "formulas'_errors_in_%_of_r²SCAN's_distance": {"ZBL": 18.7, "Kr–C": 7.5, "Molière": 9.0}, "of_the_methods_but_Hartree–Fock": {"spread_in_%_of_r²SCAN's_distance": 4.8, "against_ZBL": "all stop the atoms closer together"}}, {"energy_eV": 10, "distance_Å": {"r²SCAN": 1.641, "LDA": 1.616, "PBE0": 1.65, "ωB97M-V": 1.658, "Hartree–Fock": 1.719, "MP2": 1.647, "CCSD(T)": 1.664, "ZBL": 1.821, "Kr–C": 1.713, "Molière": 1.76}, "formulas'_errors_in_%_of_r²SCAN's_distance": {"ZBL": 11.0, "Kr–C": 4.4, "Molière": 7.3}, "of_the_methods_but_Hartree–Fock": {"spread_in_%_of_r²SCAN's_distance": 2.9, "against_ZBL": "all stop the atoms closer together"}}, {"energy_eV": 30, "distance_Å": {"r²SCAN": 1.371, "LDA": 1.359, "PBE0": 1.375, "ωB97M-V": 1.378, "Hartree–Fock": 1.405, "MP2": 1.373, "CCSD(T)": 1.38, "ZBL": 1.469, "Kr–C": 1.419, "Molière": 1.482}, "formulas'_errors_in_%_of_r²SCAN's_distance": {"ZBL": 7.2, "Kr–C": 3.5, "Molière": 8.0}, "of_the_methods_but_Hartree–Fock": {"spread_in_%_of_r²SCAN's_distance": 1.5, "against_ZBL": "all stop the atoms closer together"}}, {"energy_eV": 100, "distance_Å": {"r²SCAN": 1.078, "LDA": 1.073, "PBE0": 1.08, "ωB97M-V": 1.081, "Hartree–Fock": 1.089, "MP2": 1.078, "CCSD(T)": 1.081, "ZBL": 1.134, "Kr–C": 1.113, "Molière": 1.186}, "formulas'_errors_in_%_of_r²SCAN's_distance": {"ZBL": 5.1, "Kr–C": 3.2, "Molière": 10.0}, "of_the_methods_but_Hartree–Fock": {"spread_in_%_of_r²SCAN's_distance": 0.7, "against_ZBL": "all stop the atoms closer together"}}, {"energy_eV": 300, "distance_Å": {"r²SCAN": 0.829, "LDA": 0.827, "PBE0": 0.829, "ωB97M-V": 0.83, "Hartree–Fock": 0.83, "MP2": 0.829, "CCSD(T)": 0.829, "ZBL": 0.868, "Kr–C": 0.857, "Molière": 0.929}, "formulas'_errors_in_%_of_r²SCAN's_distance": {"ZBL": 4.7, "Kr–C": 3.5, "Molière": 12.1}, "of_the_methods_but_Hartree–Fock": {"spread_in_%_of_r²SCAN's_distance": 0.4, "against_ZBL": "all stop the atoms closer together"}}, {"energy_eV": 1000, "distance_Å": {"r²SCAN": 0.61, "LDA": 0.609, "PBE0": 0.61, "ωB97M-V": 0.611, "Hartree–Fock": 0.611, "MP2": 0.611, "CCSD(T)": 0.611, "ZBL": 0.618, "Kr–C": 0.613, "Molière": 0.667}, "formulas'_errors_in_%_of_r²SCAN's_distance": {"ZBL": 1.3, "Kr–C": 0.4, "Molière": 9.2}, "of_the_methods_but_Hartree–Fock": {"spread_in_%_of_r²SCAN's_distance": 0.2, "against_ZBL": "all stop the atoms closer together"}}, {"energy_eV": 3000, "distance_Å": {"r²SCAN": 0.4286, "LDA": 0.428, "PBE0": 0.4285, "ωB97M-V": 0.4287, "Hartree–Fock": 0.4289, "MP2": 0.4287, "CCSD(T)": 0.4287, "ZBL": 0.4317, "Kr–C": 0.4292, "Molière": 0.4553}, "formulas'_errors_in_%_of_r²SCAN's_distance": {"ZBL": 0.7, "Kr–C": 0.2, "Molière": 6.2}, "of_the_methods_but_Hartree–Fock": {"spread_in_%_of_r²SCAN's_distance": 0.2, "against_ZBL": "all stop the atoms closer together"}}]}, "momentum_transfer_cross_section": {"about": "The classical scattering integral of 1 − cos θ over the impact area, at that energy in the centre-of-mass frame, by our own quadrature. A calculated curve counts only where it's positive, so the pair's attraction is left out. The nuclear stopping is the energy that the moving atom loses to one at rest, integrated over the impact area, and so is that area times half its loss in a head-on collision. It's for the elements' mean masses, and leaves out electronic stopping.", "values": [{"energy_eV": 100, "area_Å²": {"r²SCAN": 4.27, "LDA": 4.23, "PBE0": 4.28, "ωB97M-V": 4.29, "Hartree–Fock": 4.39, "MP2": 4.26, "CCSD(T)": 4.29, "ZBL": 4.72, "Kr–C": 4.53, "Molière": 5.06}, "formulas'_errors_in_%_of_r²SCAN's_area": {"ZBL": 10.6, "Kr–C": 6.0, "Molière": 18.5}, "nuclear_stopping": {"Ga on Y": {"energy_in_the_laboratory_eV": 178, "eV_Å²": {"r²SCAN": 375.0, "ZBL": 415.0}}, "Y on Ga": {"energy_in_the_laboratory_eV": 228, "eV_Å²": {"r²SCAN": 479.0, "ZBL": 529.0}}}}, {"energy_eV": 300, "area_Å²": {"r²SCAN": 2.59, "LDA": 2.58, "PBE0": 2.6, "ωB97M-V": 2.6, "Hartree–Fock": 2.61, "MP2": 2.59, "CCSD(T)": 2.6, "ZBL": 2.84, "Kr–C": 2.77, "Molière": 3.21}, "formulas'_errors_in_%_of_r²SCAN's_area": {"ZBL": 9.5, "Kr–C": 6.7, "Molière": 23.8}, "nuclear_stopping": {"Ga on Y": {"energy_in_the_laboratory_eV": 535, "eV_Å²": {"r²SCAN": 684.0, "ZBL": 749.0}}, "Y on Ga": {"energy_in_the_laboratory_eV": 683, "eV_Å²": {"r²SCAN": 872.0, "ZBL": 955.0}}}}, {"energy_eV": 1000, "area_Å²": {"r²SCAN": 1.42, "LDA": 1.41, "PBE0": 1.42, "ωB97M-V": 1.42, "Hartree–Fock": 1.42, "MP2": 1.42, "CCSD(T)": 1.42, "ZBL": 1.5, "Kr–C": 1.47, "Molière": 1.75}, "formulas'_errors_in_%_of_r²SCAN's_area": {"ZBL": 6.0, "Kr–C": 4.1, "Molière": 23.5}, "nuclear_stopping": {"Ga on Y": {"energy_in_the_laboratory_eV": 1784, "eV_Å²": {"r²SCAN": 1240.0, "ZBL": 1320.0}}, "Y on Ga": {"energy_in_the_laboratory_eV": 2275, "eV_Å²": {"r²SCAN": 1590.0, "ZBL": 1680.0}}}}, {"energy_eV": 3000, "area_Å²": {"r²SCAN": 0.752, "LDA": 0.75, "PBE0": 0.752, "ωB97M-V": 0.752, "Hartree–Fock": 0.753, "MP2": 0.753, "CCSD(T)": 0.753, "ZBL": 0.764, "Kr–C": 0.755, "Molière": 0.876}, "formulas'_errors_in_%_of_r²SCAN's_area": {"ZBL": 1.6, "Kr–C": 0.3, "Molière": 16.4}, "nuclear_stopping": {"Ga on Y": {"energy_in_the_laboratory_eV": 5353, "eV_Å²": {"r²SCAN": 1980.0, "ZBL": 2020.0}}, "Y on Ga": {"energy_in_the_laboratory_eV": 6825, "eV_Å²": {"r²SCAN": 2530.0, "ZBL": 2570.0}}}}]}, "electronic_states": {"about": "In r²SCAN. The screening is the energy as a share of the bare nuclei's repulsion. The spin is the excess of electrons with one spin over those with the other, or 2S. Where S² is well over S(S + 1), the determinant mixes several spin states, and its spin needn't be the true ground state's. Other methods' spins are given where their lowest configuration's differs. A dipole is positive if the second atom's end is. The next configuration's energy is over the lowest's, and is given only where one that was run lies within 1 eV. It has to differ in its numbers of σ, π, δ or φ electrons, or of doubly filled orbitals.", "values": [{"distance_Å": 0.3, "screening": 0.134, "electrons": "28 σ, 30 π, 12 δ", "spin": 2, "S²": 2.0, "highest_filled_level_eV": -4.21, "dipole_D": 2.59, "starts_tried": 9}, {"distance_Å": 0.35, "screening": 0.105, "electrons": "28 σ, 30 π, 12 δ", "spin": 2, "S²": 2.0, "highest_filled_level_eV": -4.7, "dipole_D": 2.44, "starts_tried": 10}, {"distance_Å": 0.4, "screening": 0.084, "electrons": "28 σ, 30 π, 12 δ", "spin": 2, "S²": 2.01, "highest_filled_level_eV": -2.16, "dipole_D": 0.5, "next_configuration_eV": 0.44, "starts_tried": 11}, {"distance_Å": 0.45, "screening": 0.0673, "electrons": "28 σ, 30 π, 12 δ", "spin": 2, "S²": 2.01, "highest_filled_level_eV": -3.58, "dipole_D": 3.39, "starts_tried": 12}, {"distance_Å": 0.5, "screening": 0.0549, "electrons": "28 σ, 30 π, 12 δ", "spin": 2, "S²": 2.01, "highest_filled_level_eV": -4.34, "dipole_D": 2.81, "starts_tried": 20}, {"distance_Å": 0.6, "screening": 0.0367, "electrons": "30 σ, 30 π, 10 δ", "spin": 4, "S²": 6.02, "highest_filled_level_eV": -4.34, "dipole_D": 4.01, "starts_tried": 20}, {"distance_Å": 0.7, "screening": 0.0236, "electrons": "30 σ, 30 π, 10 δ", "spin": 4, "S²": 6.02, "highest_filled_level_eV": -3.53, "dipole_D": 3.77, "next_configuration_eV": 0.79, "starts_tried": 18}, {"distance_Å": 0.8, "screening": 0.0159, "electrons": "30 σ, 30 π, 10 δ", "spin": 4, "S²": 6.02, "highest_filled_level_eV": -3.21, "dipole_D": 4.09, "next_configuration_eV": 0.34, "starts_tried": 21}, {"distance_Å": 0.9, "screening": 0.0111, "electrons": "30 σ, 30 π, 10 δ", "spin": 4, "S²": 6.02, "highest_filled_level_eV": -3.02, "dipole_D": 4.39, "spin_in_other_methods": {"LDA": 0, "ωB97M-V": 0, "MP2": 0, "CCSD(T)": 0}, "next_configuration_eV": 0.01, "starts_tried": 22}, {"distance_Å": 1.0, "screening": 0.00799, "electrons": "30 σ, 32 π, 8 δ", "spin": 0, "S²": 0.0, "highest_filled_level_eV": -3.79, "dipole_D": 6.41, "spin_in_other_methods": {"Hartree–Fock": 4}, "next_configuration_eV": 0.19, "starts_tried": 19}, {"distance_Å": 1.1, "screening": 0.00578, "electrons": "30 σ, 32 π, 8 δ", "spin": 0, "S²": 0.0, "highest_filled_level_eV": -3.78, "dipole_D": 6.51, "next_configuration_eV": 0.5, "starts_tried": 15}, {"distance_Å": 1.2, "screening": 0.00417, "electrons": "30 σ, 32 π, 8 δ", "spin": 0, "S²": 0.0, "highest_filled_level_eV": -3.74, "dipole_D": 6.56, "next_configuration_eV": 0.73, "starts_tried": 15}, {"distance_Å": 1.3, "screening": 0.003, "electrons": "30 σ, 32 π, 8 δ", "spin": 0, "S²": 0.0, "highest_filled_level_eV": -3.67, "dipole_D": 6.58, "next_configuration_eV": 0.83, "starts_tried": 15}, {"distance_Å": 1.4, "screening": 0.00215, "electrons": "30 σ, 32 π, 8 δ", "spin": 0, "S²": 0.0, "highest_filled_level_eV": -3.57, "dipole_D": 6.6, "next_configuration_eV": 0.8, "starts_tried": 15}, {"distance_Å": 1.5, "screening": 0.00153, "electrons": "30 σ, 32 π, 8 δ", "spin": 0, "S²": 0.0, "highest_filled_level_eV": -3.45, "dipole_D": 6.62, "next_configuration_eV": 0.68, "starts_tried": 15}, {"distance_Å": 1.6, "screening": 0.00109, "electrons": "30 σ, 32 π, 8 δ", "spin": 0, "S²": 0.0, "highest_filled_level_eV": -3.31, "dipole_D": 6.66, "spin_in_other_methods": {"Hartree–Fock": 2}, "next_configuration_eV": 0.51, "starts_tried": 16}, {"distance_Å": 1.8, "screening": 0.000523, "electrons": "30 σ, 32 π, 8 δ", "spin": 0, "S²": 0.0, "highest_filled_level_eV": -3.02, "dipole_D": 6.8, "spin_in_other_methods": {"Hartree–Fock": 2}, "next_configuration_eV": 0.09, "starts_tried": 18}, {"distance_Å": 2.0, "screening": 0.000184, "electrons": "31 σ, 31 π, 8 δ", "spin": 2, "S²": 2.02, "highest_filled_level_eV": -3.64, "dipole_D": 2.02, "spin_in_other_methods": {"Hartree–Fock": 4}, "next_configuration_eV": 0.3, "starts_tried": 19}, {"distance_Å": 2.2, "screening": -2.11e-05, "electrons": "32 σ, 30 π, 8 δ", "spin": 4, "S²": 6.0, "highest_filled_level_eV": -3.4, "dipole_D": 3.31, "spin_in_other_methods": {"ωB97M-V": 2, "CCSD(T)": 2}, "next_configuration_eV": 0.06, "starts_tried": 24}, {"distance_Å": 2.4, "screening": -0.000163, "electrons": "32 σ, 30 π, 8 δ", "spin": 2, "S²": 2.68, "highest_filled_level_eV": -3.91, "dipole_D": 1.96, "spin_in_other_methods": {"MP2": 4}, "next_configuration_eV": 0.09, "starts_tried": 25}]}, "convergence_with_the_basis": [{"distance_Å": 0.45, "r²SCAN_eV": {"double_zeta": 2629.1, "triple_zeta": 2602.5, "quadruple_zeta": 2598.8}, "triple_over_quadruple_in_%": 0.1}, {"distance_Å": 0.8, "r²SCAN_eV": {"double_zeta": 347.0, "triple_zeta": 345.1, "quadruple_zeta": 344.2}, "triple_over_quadruple_in_%": 0.3}, {"distance_Å": 1.4, "r²SCAN_eV": {"double_zeta": 26.74, "triple_zeta": 26.68, "quadruple_zeta": 26.51}, "triple_over_quadruple_in_%": 0.7}, {"distance_Å": 1.8, "r²SCAN_eV": {"double_zeta": 5.037, "triple_zeta": 5.057, "quadruple_zeta": 5.025}, "triple_over_quadruple_in_%": 0.6}], "against_VASP": {"about": "How close VASP's PAW files can come. These are other runs than those above: r²SCAN without spin and with Fermi smearing of 0.3 eV, for the pair and its atoms, so that both codes treat spin and occupations alike. The values are free energies. VASP had its PBE-made files, a cubic box of 11 Å and the stated cutoff. Its error is against PySCF with all electrons, and includes those of its frozen cores, its overlapping spheres, its cutoff and its box, and that of PySCF's basis. The box's reached 3.5% in tests with Cs, at 3 eV. VASP's error is given as a percentage only where the all-electron repulsion is over 3 eV. A null is a run that didn't converge or finish, as VASP's may not where its spheres overlap far.", "values": [{"distance_Å": 1.0, "all_electrons_eV": 139.1, "VASP_eV": {"Ga and Y_sv at 400 eV": 90.9, "Ga_d and Y_sv at 400 eV": 177.1, "Ga_sv_GW and Y_sv_GW at 900 eV": 161.1}, "error_in_%": {"Ga and Y_sv at 400 eV": -34.7, "Ga_d and Y_sv at 400 eV": 27.2, "Ga_sv_GW and Y_sv_GW at 900 eV": 15.8}}, {"distance_Å": 1.1, "all_electrons_eV": 91.6, "VASP_eV": {"Ga and Y_sv at 400 eV": 63.5, "Ga_d and Y_sv at 400 eV": 110.2, "Ga_sv_GW and Y_sv_GW at 900 eV": 99.02}, "error_in_%": {"Ga and Y_sv at 400 eV": -30.7, "Ga_d and Y_sv at 400 eV": 20.3, "Ga_sv_GW and Y_sv_GW at 900 eV": 8.1}}, {"distance_Å": 1.2, "all_electrons_eV": 60.7, "VASP_eV": {"Ga and Y_sv at 400 eV": 44.28, "Ga_d and Y_sv at 400 eV": 69.73, "Ga_sv_GW and Y_sv_GW at 900 eV": 62.7}, "error_in_%": {"Ga and Y_sv at 400 eV": -27.0, "Ga_d and Y_sv at 400 eV": 14.9, "Ga_sv_GW and Y_sv_GW at 900 eV": 3.3}}, {"distance_Å": 1.3, "all_electrons_eV": 40.35, "VASP_eV": {"Ga and Y_sv at 400 eV": 31.13, "Ga_d and Y_sv at 400 eV": 44.98, "Ga_sv_GW and Y_sv_GW at 900 eV": 40.72}, "error_in_%": {"Ga and Y_sv at 400 eV": -22.9, "Ga_d and Y_sv at 400 eV": 11.5, "Ga_sv_GW and Y_sv_GW at 900 eV": 0.9}}, {"distance_Å": 1.4, "all_electrons_eV": 26.9, "VASP_eV": {"Ga and Y_sv at 400 eV": 22.18, "Ga_d and Y_sv at 400 eV": 29.18, "Ga_sv_GW and Y_sv_GW at 900 eV": 26.87}, "error_in_%": {"Ga and Y_sv at 400 eV": -17.5, "Ga_d and Y_sv at 400 eV": 8.5, "Ga_sv_GW and Y_sv_GW at 900 eV": -0.1}}, {"distance_Å": 1.5, "all_electrons_eV": 17.95, "VASP_eV": {"Ga and Y_sv at 400 eV": 15.91, "Ga_d and Y_sv at 400 eV": 18.95, "Ga_sv_GW and Y_sv_GW at 900 eV": 17.88}, "error_in_%": {"Ga and Y_sv at 400 eV": -11.4, "Ga_d and Y_sv at 400 eV": 5.6, "Ga_sv_GW and Y_sv_GW at 900 eV": -0.4}}, {"distance_Å": 1.6, "all_electrons_eV": 11.94, "VASP_eV": {"Ga and Y_sv at 400 eV": 11.31, "Ga_d and Y_sv at 400 eV": 12.32, "Ga_sv_GW and Y_sv_GW at 900 eV": 11.89}, "error_in_%": {"Ga and Y_sv at 400 eV": -5.3, "Ga_d and Y_sv at 400 eV": 3.1, "Ga_sv_GW and Y_sv_GW at 900 eV": -0.4}}, {"distance_Å": 1.8, "all_electrons_eV": 5.0, "VASP_eV": {"Ga and Y_sv at 400 eV": 5.18, "Ga_d and Y_sv at 400 eV": 5.07, "Ga_sv_GW and Y_sv_GW at 900 eV": 4.982}, "error_in_%": {"Ga and Y_sv at 400 eV": 3.6, "Ga_d and Y_sv at 400 eV": 1.4, "Ga_sv_GW and Y_sv_GW at 900 eV": -0.4}}, {"distance_Å": 2.0, "all_electrons_eV": 1.624, "VASP_eV": {"Ga and Y_sv at 400 eV": 1.77, "Ga_d and Y_sv at 400 eV": 1.684, "Ga_sv_GW and Y_sv_GW at 900 eV": 1.623}}, {"distance_Å": 2.2, "all_electrons_eV": -0.046, "VASP_eV": {"Ga and Y_sv at 400 eV": 0.013, "Ga_d and Y_sv at 400 eV": -0.004, "Ga_sv_GW and Y_sv_GW at 900 eV": -0.035}}]}, "notes_on_the_results": {"doubts": ["At 2.4 Å a coupled-cluster amplitude is over 0.25, so one determinant describes the pair poorly, and MP2 and CCSD(T) are less sure there."]}, "run_times": ["a free atom's levels in PySCF, in r²SCAN and then Hartree–Fock, to choose its frozen core, 2 runs (1 atoms): 3 to 4 s each on 16 vCPUs (AMD EPYC).", "all-electron runs of a free atom in PySCF: a search of its configurations in r²SCAN, and then LDA, PBE0, ωB97M-V, Hartree–Fock, MP2 and CCSD(T), 2 runs (1 atoms): 23 to 101 s each on 16 vCPUs (AMD EPYC).", "all-electron runs of the pair at each distance in PySCF: a search of its configurations in r²SCAN, and then LDA, PBE0, ωB97M-V, Hartree–Fock, MP2 and CCSD(T) (2 atoms): 5,944 s on 32 vCPUs (Intel Xeon).", "a search of the pair's configurations, in all-electron Hartree–Fock in PySCF (2 atoms): 2,620 s on 16 vCPUs (AMD EPYC).", "all-electron runs of a free atom in PySCF, from each high-spin filling of its s and d orbitals: r²SCAN, LDA, PBE0, ωB97M-V, Hartree–Fock, MP2 and CCSD(T) (1 atoms): 120 s on 16 vCPUs (AMD EPYC).", "all-electron r²SCAN single points without spin in PySCF, of the pair and its atoms (2 atoms): 76 s on 16 vCPUs (AMD EPYC)."]}